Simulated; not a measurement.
{"formula": "ZrTi2Ni", "space_group": "Cmcm", "property": "Bader charges", "method": {"name": "r²SCAN, with Bader's analysis of the density", "program": "our DFT code", "known_error": "In our tests on over 100 crystals, our DFT code's and VASP's mean charges of an element differed by 0.01 e in the median, and by about 0.3 e at most, in perchlorates, where our DFT code's match a calculation with all the electrons."}, "notes": ["A Bader charge is not an oxidation state: in a salt it's usually smaller, and in an alloy it also counts how the atoms share the space.", "Our own script averages the atoms' charges, and gives any maximum of the density on a bond between two like atoms of a non-metal or metalloid to those atoms.", "Electrons between the atoms, as in an electride, count as an atom's unless the density has a maximum there."], "values": {"mean_charges_e": {"Zr": 0.91, "Ti": 0.67, "Ni": -2.24}, "mean_basin_volumes_Å3": {"Zr": 17.8, "Ti": 14.0, "Ni": 21.9}}, "structure": {"cell": {"a": 4.176, "b": 10.085, "c": 6.431}, "sites": [["Zr", "4c", 0, 0.0543, 0.25], ["Ti", "8f", 0, 0.358, 0.0382], ["Ni", "4c", 0, 0.7873, 0.25]], "relaxed_in": "r²SCAN", "starting_structure": "a calculated one from the Alexandria database"}, "ground_state": {"method": "r²SCAN", "program": "our DFT code", "energy_above_hull_meV_per_atom": 16, "magnetic_order": "none"}, "run_times": {"this_property": ["Our DFT code, r²SCAN single point with Bader charges (8 atoms, 648 k-points): 38 s on 4 vCPUs (AMD EPYC)."]}}